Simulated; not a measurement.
{"formula": "Nd2Ti3O8Cl2", "space_group": "Pbcn", "property": "refractive index and optical absorption", "method": {"name": "r²SCAN by independent particles, moved to HSE06's gap, without excitons, local fields, phonons or spin–orbit coupling", "program": "our DFT code", "known_error": "We have no test with 4f electrons held in the core, and in our tests on 54 other crystals with direct gaps over 1.2 eV, it missed the refractive index measured below the gap by 3% on average."}, "notes": ["The 4f electrons of Nd are held in the core, so every transition from or to them is missing, and the real crystal can absorb light below these onsets.", "The onsets share the error of HSE06's gap. In our tests on 35 oxides of early transition metals to which it gave over 4 eV, HSE06's gap was always wider than the measured one, mostly an edge of absorption, by 1.0 eV on average.", "The remaining notes are on the crystal's structure and ground state.", "Nd is calculated as trivalent, with its 4f electrons held in the core, so their moment and levels are left out. Its PAW file is pslibrary's, regenerated with an added f projector that was set by agreement with VASP.", "The gap in r²SCAN is usually too narrow, but the 4f levels that are left out, above all Pr's and Tb's, can really lie inside a wide gap, and make the real one narrower still."], "structure": {"cell": {"a": 14.837, "b": 11.582, "c": 5.028}, "sites": [["Nd", "8d", 0.1627, 0.1369, 0.0225], ["Ti", "4c", 0, 0.592, 0.25], ["Ti", "8d", 0.1623, 0.4227, 0.1291], ["O", "8d", 0.0765, 0.455, 0.4379], ["O", "8d", 0.0812, 0.3177, 0.9261], ["O", "8d", 0.2205, 0.2986, 0.2508], ["O", "8d", 0.2368, 0.4689, 0.8284], ["Cl", "8d", 0.0766, 0.1031, 0.5178]], "relaxed_in": "r²SCAN", "starting_structure": "a calculated one from the Materials Project"}, "values": {"refractive_index_at_long_wavelengths": 2.07, "electronic_permittivity": 4.3, "refractive_index_at_589_nm": 2.12, "refractive_index_at_589_nm_by_polarisation": {"along a": 2.12, "along b": 2.11, "along c": 2.14}, "birefringence_at_long_wavelengths": 0.03, "birefringence_at_589_nm": 0.037, "abbe_number": 30, "onset_of_direct_absorption_at_1_per_μm_eV": 4.69, "onset_above_band_gap_eV": 0.02, "onset_of_direct_absorption_at_10_per_μm_eV": 5.28, "direct_absorption_at_589_nm_per_μm": 0, "efficiency_of_an_ideal_solar_cell_0.5_μm_thick_by_direct_absorption_percent": 0.0}, "ground_state": {"method": "r²SCAN", "program": "our DFT code", "energy_above_hull_meV_per_atom": 0, "magnetic_order_without_4f_moments": "none"}, "notes_on_the_results": {"notes": ["Every transition is moved up by 1.17 eV, which makes the least direct gap 4.67 eV, as in HSE06. That is also its band gap, to within 0.02 eV.", "The transition across r²SCAN's least direct gap, at Γ, is weak: its Kane energy 2|p|²/m is 0.32 eV, as a mean over polarisations (0.27 along a, 0.00 along b and 0.69 along c). That is summed over the 2 transitions within about 0.03 eV of the lowest. The first transition at that point whose mean Kane energy is 1 eV or more lies 0.82 eV higher.", "Some polarisation reaches 1 per μm at 4.67 eV, and at 5.13 eV all of them do, a spread of 0.46 eV. By axis, it is first reached at 4.69 eV along a, 5.13 eV along b and 4.67 eV along c.", "Up to 12 eV, the mean ε₂, smoothed by 0.1 eV, has peaks of 5.0 at 6.2 eV and 6.9 at 9.2 eV."]}, "run_times": {"this_property": ["Our DFT code, HSE06 single point with band energies (60 atoms, 6 k-points, bands at 7 k-points): 7.8 min on 32 vCPUs (AMD EPYC).", "Our DFT code, r²SCAN single point with independent-particle optics (60 atoms, 20 k-points, 10-point k-mesh for the optics, 522 bands, k·p interpolation between the k-points): 4.0 min on 16 vCPUs (Intel Xeon).", "Our DFT code, r²SCAN single point with independent-particle optics (60 atoms, 20 k-points, 1 k-point for the optics, 204 empty bands): 60 s on 16 vCPUs (AMD EPYC).", "Together these used 5.5 vCPU-hours."]}}